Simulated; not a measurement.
{"formula": "CaYb(CN2)Br2", "space_group": "Cm", "property": "relaxed structure and formation energy", "method": {"name": "r²SCAN", "program": "our DFT code", "known_error": "On compounds other than oxides and halides in our tests, it missed measured formation enthalpies by 0.06 eV per atom and volumes by 1.6% on average. Its competing phases and elements may have used any of our builds. Put on one zero, their energies agreed within 0.13 meV per atom in nine of ten, but about one magnetic run in fifty ended in another state."}, "notes": ["A learned potential took the relaxation's first steps, and DFT finished it. No distortion of lower symmetry was looked for, except any that an order of spins or orbitals brings, so the crystal may be unstable against one.", "The values with spin–orbit coupling rest on a further run, with no atom moved. All the others leave it out. In our tests on six compounds, our DFT code and VASP differed by 0.01 eV per atom on average in the coupling's effect on the formation energy.", "The hull is built from a list of measured and predicted phases of these elements, in the same method. Most of those were relaxed by a learned potential and then loosely by DFT, which in a few left the potential's cell as it was.", "A label such as N1 counts that element's sites, in the structure's order.", "Our list of phases has no other structure of this formula, so none was compared.", "r²SCAN binds trivalent Yb too weakly, by about 0.6 eV for each Yb atom beyond its usual error, and divalent YbCl₂ by 0.4, in our tests against measurement.", "With spin–orbit coupling a gap in r²SCAN is usually too narrow, so it needn't be nearer the real one than the gap without."], "values": {"formation_energy_eV_per_atom": -1.538, "energy_above_hull_meV_per_atom": 6, "cohesive_energy_eV_per_atom": 4.96, "band_gap_eV": 1.11, "gap_is_direct": false, "least_direct_gap_eV": 1.17, "density_g_per_cm3": 4.9, "volume_Å3_per_atom": 19.99, "magnetic_order": "none", "formation_energy_with_spin_orbit_eV_per_atom": -1.521, "band_gap_with_spin_orbit_eV": 0.66, "least_direct_gap_with_spin_orbit_eV": 0.7, "dimensions_of_bonding": 3, "is_polar": true, "nearest_neighbours_Å": {"C–N": 1.23, "Ca–N": 2.47, "Yb–N": 2.47, "Ca–Br": 2.98, "Yb–Br": 2.98}, "neighbours": {"Ca": "3 N (2 at 2.47 and 1 at 2.49 Å) and 4 Br (2 at 2.98, 1 at 3.03 and 1 at 3.20 Å)", "Yb": "3 N (2 at 2.47 and 1 at 2.48 Å) and 4 Br (2 at 2.98, 1 at 3.00 and 1 at 3.16 Å)", "C": "2 N at 1.23 Å (180° apart)", "N1": "1 C at 1.23 Å, 2 Ca at 2.47 Å and 1 Yb at 2.48 Å", "N2": "1 C at 1.23 Å, 2 Yb at 2.47 Å and 1 Ca at 2.49 Å", "Br1": "3 Yb (2 at 2.98 and 1 at 3.00 Å) and 1 Ca at 3.20 Å", "Br2": "3 Ca (2 at 2.98 and 1 at 3.03 Å) and 1 Yb at 3.16 Å"}, "shortest_distances_of_other_pairs_Å": {"Yb–C": 3.19, "Ca–C": 3.19, "Ca–Yb": 3.75}, "lowest_mixture_of_other_formulas": [{"formula": "YbCN2", "space_group": "R-3m", "share_of_atoms": 0.571, "formation_energy_eV_per_atom": -0.968, "structure_is_by_analogy": true}, {"formula": "CaBr2", "space_group": "R-3m", "share_of_atoms": 0.429, "formation_energy_eV_per_atom": -2.313, "structure_is_from": "Alexandria"}], "energy_above_that_mixture_meV_per_atom": 6}, "structure": {"cell": {"a": 9.566, "b": 4.043, "c": 7.303, "beta": 97.69}, "sites": [["Ca", "2a", 0, 0, 0], ["Yb", "2a", 0.3706, 0, 0.5783], ["C", "2a", 0.6852, 0, 0.7886], ["N", "2a", 0.5671, 0, 0.8374], ["N", "2a", 0.8034, 0, 0.7393], ["Br", "2a", 0.0601, 0, 0.4415], ["Br", "2a", 0.3125, 0, 0.1415]], "relaxed_in": "r²SCAN", "before_relaxation": {"source": "a calculated one from the Open Quantum Materials Database", "space_group": "Cm", "cell": {"a": 9.598, "b": 4.036, "c": 7.141, "beta": 97.99}, "sites": [["Ca", "2a", 0, 0, 0], ["Yb", "2a", 0.371, 0, 0.5714], ["C", "2a", 0.6851, 0, 0.7827], ["N", "2a", 0.5675, 0, 0.8351], ["N", "2a", 0.8025, 0, 0.7298], ["Br", "2a", 0.0602, 0, 0.4356], ["Br", "2a", 0.3108, 0, 0.1375]]}}, "notes_on_the_results": {"notes": ["Through its 3 N and 4 Br, Ca shares edges with 2 Ca and 5 Yb, and corners with 4 Ca. Through its 3 N and 4 Br, Yb shares edges with 5 Ca and 2 Yb, and corners with 4 Yb. That count leaves out C.", "The formation energy is relative to fcc Ca, fcc Yb, graphite, N₂ molecules and solid Br₂.", "The CaBr₂ in the mixture lies 8 meV per atom below a measured form, which is in space group Pnnm (COD 4031227).", "No moments survive from a start with parallel spins.", "The band gap is indirect, from the zone-boundary point k = (1, 0, 0) to Γ. The least direct gap lies at Γ. r²SCAN puts ytterbium's filled 4f states too high, so the real gap may be much wider than r²SCAN's. Here k is in the reciprocal axes of the conventional cell."]}, "run_times": {"relaxation_and_ground_state": ["The learned potential PET-MAD, first guess at the structure, which DFT may not use (7 atoms): 15 s on 4 vCPUs (AMD EPYC).", "Our DFT code, r²SCAN single point, 3 runs (7 atoms): from 14 s (50 k-points) to 32 s (288 k-points) on 4 vCPUs (Intel Xeon), summing to 67 s.", "Our DFT code, r²SCAN relaxation (7 atoms, 72 k-points, 6 steps): 23 s on 4 vCPUs (Intel Xeon).", "Our DFT code, r²SCAN single point with band energies, 2 runs (7 atoms, 72 k-points): 16 s (bands at 37 k-points) and 44 s (bands at 141 k-points) on 4 vCPUs (Intel Xeon).", "Our DFT code, r²SCAN+SOC single point with band energies (7 atoms, 50 k-points, bands at 10 k-points): 24 s on 4 vCPUs (Intel Xeon).", "Our DFT code, r²SCAN+SOC single point with band energies (7 atoms, 50 k-points, with a search for the band edges over many further k-points): 16 s on 16 vCPUs (Intel Xeon).", "Together these used 17 vCPU-minutes."]}}